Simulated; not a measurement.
{"formula": "Ba2SrAs", "space_group": "R3m", "property": "plasma frequency and Fermi velocity", "method": {"name": "r²SCAN+rVV10", "program": "The DFT code and BoltzTraP2 26.3.1", "known_error": "In our tests on 28 metals, its plasma frequencies missed the measured ones by 13% in the median and were mostly too high, most of all in the magnets Fe and FeSn, at 1.7 and 2.6 times the measured."}, "notes": ["BoltzTraP2 interpolated the bands from 776 irreducible k-points. The sums over the Fermi surface are at 300 K, without spin–orbit coupling. The plasma frequency is Drude's, unscreened. All electrons are taken to have one mean free path λ, which isn't calculated. Correlations that make electrons heavier are left out.", "These are the figures of the magnetic order that is given, and can change much with that order."], "caution": "The crystal's structure or ground state is in some doubt; see the notes after the results.", "values": {"plasma_frequency_eV": 0.95, "rms_fermi_velocity_1e5_m_per_s": 2.24, "resistivity_times_mean_free_path_1e-16_ohm_m2": 132, "lowest_plasma_frequency_eV": 0.79, "highest_plasma_frequency_eV": 1.02, "resistivity_times_mean_free_path_along_best_axis_1e-16_ohm_m2": 114, "resistivity_times_mean_free_path_along_worst_axis_1e-16_ohm_m2": 193, "spin_polarisation_of_current_percent": 64}, "structure": {"cell": {"a": 4.648, "c": 34.087}, "sites": [["Ba", "3a", 0, 0, 0], ["Ba", "3a", 0, 0, 0.2299], ["Sr", "3a", 0, 0, 0.4498], ["As", "3a", 0, 0, 0.6147]], "relaxed_in": "r²SCAN+rVV10", "starting_structure": "a calculated one from the Alexandria database"}, "ground_state": {"method": "r²SCAN+rVV10", "program": "dft", "energy_above_hull_meV_per_atom": 82, "magnetic_order": "ferromagnetic"}, "notes_on_the_results": {"notes": ["The plasma frequency is 1.02 eV in the ab plane and 0.79 along c, with a root mean square of 0.95.", "The resistivity times λ is 114 × 10⁻¹⁶ Ω m² in the ab plane and 193 along c, with a harmonic mean of 132.", "The mean plasma frequency is 0.86 eV for the majority spin and 0.41 eV for the minority spin, which add in squares. In these sums the two spins have 0.34 and 0.03 states per eV and atom, with root-mean-square velocities of 2.12 and 3.24 × 10⁵ m/s. With one relaxation time, the current's spin polarisation is 64%, in favour of the majority spin.", "The remaining notes are on the crystal's structure and ground state.", "DFT often gives a metal weak moments that the real one lacks, so this one's may not be real."]}, "run_times": {"this_property": ["r²SCAN+rVV10 single point with band energies, 7 runs (4 atoms, 1,058 k-points, spin-polarised): from 33 s (bands at 306 k-points) to 59 s (bands at 320 k-points) on 16 vCPUs (AMD EPYC), summing to 5.5 min.", "BoltzTraP2, band interpolation and Boltzmann transport, 4 runs (4 atoms, 7 bands): from 3 s (49 irreducible k-points) to 5 s (776 irreducible k-points) on 4 vCPUs (Intel Xeon), summing to 14 s.", "Together these used 88 vCPU-minutes."]}}